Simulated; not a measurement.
{"formula": "K2NaInBr6", "space_group": "P2_1/c", "property": "effective masses", "method": {"name": "r²SCAN+rVV10 without spin–orbit coupling or phonons, as the bare bands' conductivity masses, averaged over each edge's carriers at 300 K", "program": "The DFT code and BoltzTraP2 26.3.1", "known_error": "We have no test on bands as narrow as its holes', whose masses depend strongly on the functional, and whose real carriers often hop as small polarons, while in our tests the electrons' masses of 12 semiconductors were 8% off HSE06's."}, "notes": ["A carrier's mass is the harmonic mean over directions.", "The distance to the next band is the least at one k-point, among the states within 0.1 eV of the edge.", "Spin–orbit coupling on its heavy atoms can change the masses markedly.", "Spin–orbit coupling splits a degenerate valence top, and can make the holes' density-of-states mass lighter.", "Coordinates of k are in the reciprocal axes of the conventional cell.", "The remaining notes are on the crystal's structure and ground state.", "The gap of a halide in r²SCAN+rVV10 is typically 25 to 35% too narrow, by our tests."], "caution": "Some of these results are doubtful; see the notes after them.", "structure": {"cell": {"a": 7.347, "b": 7.845, "c": 12.915, "beta": 124.24}, "sites": [["K", "4e", 0.2196, 0.0862, 0.7513], ["Na", "2a", 0, 0, 0], ["In", "2d", 0.5, 0, 0.5], ["Br", "4e", 0.1482, 0.1812, 0.4504], ["Br", "4e", 0.2752, 0.7054, 0.4517], ["Br", "4e", 0.3621, 0.0186, 0.2594]], "relaxed_in": "r²SCAN+rVV10", "starting_structure": "a calculated one from the Alexandria database"}, "values": {"electron_mass_mₑ": 0.68, "electron_masses_by_direction_mₑ": {"along b": 0.62, "at 15° from the normal to the ab plane": 0.65, "at 15° from a": 0.8}, "electron_density_of_states_mass_mₑ": 0.64, "effective_density_of_conduction_states_at_300_K_per_cm3": 1.3e+19, "conduction_bottom_at": "Γ", "distance_to_the_next_conduction_band_eV": 0.48, "hole_mass_mₑ": 8.0, "hole_masses_by_direction_mₑ": {"at 12° from c": 4.0, "at 12° from the normal to the bc plane": 16, "along b": 17}, "hole_density_of_states_mass_mₑ": 18, "effective_density_of_valence_states_at_300_K_per_cm3": 1.9e+21, "valence_top_at": "zone-boundary point k = (0.5, 0, 0)", "distance_to_the_next_valence_band_eV": 0.0}, "ground_state": {"method": "r²SCAN+rVV10", "program": "dft", "energy_above_hull_meV_per_atom": 0, "magnetic_order": "none"}, "notes_on_the_results": {"notes": ["Two bands meet at the valence top, to within 5 meV.", "A check of the slopes at some points suggests that the interpolation makes the holes about 8% too heavy.", "The remaining notes are on the crystal's structure and ground state.", "An estimate puts this formula's other structure higher. It rests on a stored DFT result in the DFT code's r²SCAN, shifted by a fit to the scale of the DFT code's r²SCAN+rVV10. Only the shift depends on a structure that a learned potential relaxed."]}, "run_times": {"this_property": ["r²SCAN+rVV10 single point with band energies, 6 runs (20 atoms, 18 k-points): from 11 s (bands at 26 k-points) to 58 s (bands at 264 k-points) on 16 vCPUs (Intel Xeon), summing to 3.3 min.", "r²SCAN+rVV10 single point with band energies (20 atoms, 18 k-points, bands at 1 k-point): 16 s on 4 vCPUs (Intel Xeon).", "BoltzTraP2, band interpolation and Boltzmann transport (20 atoms, 17 bands, 516 irreducible k-points): 16 s on 4 vCPUs (AMD EPYC).", "Together these used 54 vCPU-minutes."]}}